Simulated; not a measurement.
{"title": "Selective deposition: a molecule's loss from a full layer of SiMe₂(NMe₂)₂ [bis(dimethylamino)dimethylsilane] on bare Pt(111), by H₂ [hydrogen]", "notation": "A star marks what is bound to the surface. Where an atom or a bond is called the face's, it may be the layer's.", "scope": "Only a few sorts of loss were searched, and “the by-product” is whatever leaves the layer. The co-reactant has to react within the layer. Any that splits elsewhere on the metal and diffuses in is left out. No other isomer of what leaves was searched.", "series": [{"series": "Selective deposition: a molecule's loss from a layer of SiMe₂(NMe₂)₂ [bis(dimethylamino)dimethylsilane] on each surface, by H₂ [hydrogen]", "what_changes": "the surface"}, {"series": "Selective deposition: a molecule's loss from a layer of each inhibitor on bare Pt(111), by H₂ [hydrogen]", "what_changes": "the inhibitor"}, {"series": "Selective deposition: a molecule's loss from a layer of SiMe₂(NMe₂)₂ [bis(dimethylamino)dimethylsilane] on bare Pt(111), by each co-reactant", "what_changes": "the co-reactant"}], "method": {"slab": "The slab was cut from the bulk crystal, with 4 atomic layers. The lowest 2 are held at the bulk's places. Its pattern was then repeated in a wider cell. It carries a layer of SiC₆H₁₇N₂ from SiMe₂(NMe₂)₂, held by C–Pt and N–Pt bonds (SiMe₂(NMe₂)₂ → SiC₆H₁₇N₂* + ½ H₂), with 2 in the cell, or 1.2 per nm². Learned potentials proposed that packing, and it's full by our own criterion. For each sort of loss up to three molecules were tried, from the half that the potential finds better held (or the nearest pairs, for a disulfide), and the easiest is given. A weaker one may go sooner, and the last ones later. For this record DFT relaxed all but the 50 held atoms of the slab's 152 (Pt₁₀₀Si₂C₁₂H₃₄N₄), in a periodic cell of 13.88 by 13.88 Å at 120° (1.67 nm²) that is 27.5 Å high.", "dft": "Plane-wave PAW DFT, with a cutoff of 570 eV (around which the plane waves fade out), a 2×2 mesh of k-points shifted from Γ by 0.5 and 0.5 of a step, Gaussian smearing of 0.2 eV and a dipole correction. Each gas is one molecule in a box, at the same cutoff. Structures were converged on r²SCAN+rVV10's own forces, to 0.03 eV/Å unless a doubt says otherwise, by our optimiser, in which a learned potential only chooses the next point. Each energy is then a single point with a search for lower electronic states, magnetic ones included. The values in optB88-vdW, rev-vdW-DF2 and RPBE are such single points on r²SCAN+rVV10's structures, and not those methods' own minima or saddles. RPBE has no dispersion term, so can put a state that dispersion binds, as it does a large adsorbed molecule, far too high.", "search_for_poses": "The bound state is the lowest unreacted one that the searches for reactions met, so only places near the reacting sites were tried.", "search_for_reactions": "The sorts of reaction were chosen by rule, from the molecule's groups and the face's sites. Each was searched with the potential PET-MAD (PET-MAD-S 1.6, learned from r²SCAN without spin), with D3(BJ) added, from many docked starts at a few sites of each kind, by climbing from half-made bonds and by driving them. DFT followed the likeliest paths of the likeliest sorts, going by their tops and by how firmly their products are held. A product is its own path's, and a lower one may lie at another site. A saddle has a negative curvature in DFT, and was followed down on both sides. No barrier was searched for between the gas, the bound state and a path's own start. A lower path, or another reaction altogether, may exist.", "warnings": "The optimiser's points go through the program's interface for dynamics, which can warn of a trajectory's energy whenever the search jumps to an unrelated structure. A real change of electronic state at a given structure shows against its single point, and is then listed as a doubt.", "states": "All of these are r²SCAN+rVV10's, unless a key names another method. An atom's number is its place in the cell, and a bonded neighbour is any atom within about 1.3 times the sum of the covalent radii, which at a saddle can be a mere contact. Energies count from the surface before the step, with any arriving gas far away. An imaginary wavenumber is from DFT's curvature along a direction that the optimiser's model gave, so its size is a lower limit. Where a molecule has no bound empty level, its LUMO is a state of its box. A d band's centre is taken from 10 eV below the Fermi level to 5 eV above. The dipole is the whole cell's, and is positive where its positive end is on top. Lists of vibrations hold the other atoms still, and so can give a smaller imaginary one. Positions are those of the molecule and the atoms that hold it, with the vacuum along +z."}, "known_errors": ["This method's transition states missed our check against measurements: r²SCAN+rVV10 put 18 of 19, mostly of small molecules on silicon and metals, lower against the gas than experiments do, and was off by 0.38 eV on average (76% of their mean size, or 3.7 decades in a rate at 250 °C), and rev-vdW-DF2 by 0.30 eV (59%). A second check judged r²SCAN+rVV10's mean errors by pass marks that we fixed beforehand. Its measurements are mostly of small molecules, and its desorptions mostly of weakly bound ones, near 200 K. The 55 free-energy barriers to desorption from metals were 22% off, mostly too high, which passes, but is no better than guessing one value for all (rev-vdW-DF2 was 30% off, mostly too low, and misses). Without Au and Ag r²SCAN+rVV10's error is 32%, which would miss. The 31 on bare oxides and graphite were 18% off, which passes (rev-vdW-DF2 was 29% off, and misses). The 20 prefactors of desorption were 1.5 decades off, mostly too high, which only just passes, but is no better than guessing one value for all. The 16 free-energy barriers to a first reaction on metals were 26% off, mostly too low, which misses (rev-vdW-DF2 was 26% off, mostly too low, and misses). The 14 free-energy barriers to a layer's decomposition on metals were 51% off, mostly too high, which misses, and is no better than guessing one value for all (rev-vdW-DF2 was 50% off, and misses). The worst was four times too high, in a perfect layer that left its fragments no free site, and 3 more layers gave no value. The 10 chances that a precursor reacts at a collision were 4.2 decades off, too high in 8, which misses, and is no better than guessing one value for all (rev-vdW-DF2 was 4.0 decades off, too high in 8, and misses). About half of those references are our estimates from the dose that saturates a face, whereas the calculation is for its best site. The 12 chances that H₂ or CH₄ reacts at a collision with a metal were 1.6 decades off, too high in 12, which passes (rev-vdW-DF2 was 1.0 decades off, too high in 10, and passes). The 43 full layers' densities were 27% off, which misses. On metals the outcome was right for 42 of 43 molecules that react on heating, and 18 of 27 that leave whole, which misses. Another 5 of its slowest cases hadn't ended. No rate was checked for a precursor of Mo, Ru or Hf, on a native oxide, or for any precursor on a layer.", "Outside the rates, energies are electronic ones, extrapolated to no smearing, with no zero-point, thermal or entropy terms and no spin–orbit coupling. They hold for this slab and coverage, and the slab's size wasn't varied for this case.", "The layer is one small, perfect patch, and its neighbours' rearranging adds noise to every energy. A molecule beside a gap, a step or an earlier loss may go much sooner. One that has made further bonds to the face or to its neighbours, which this layer leaves out, may go much later.", "These are calculated steps on ideal slabs, and no forecast of whether or where a film grows, even where the methods agree. A rule that we built on such steps called 22 of 50 published cases of selective deposition rightly (44%), where always saying “no selectivity” gets 25."], "doubts": ["Some of these results are doubtful; see the notes after them."], "binding": {"value": {"quantity": "adsorption energy, which is negative where it binds. With its sign turned it's the barrier to desorption, if none lies in the way of adsorption", "eV": {"r²SCAN+rVV10": -0.11, "optB88-vdW": -0.12, "rev-vdW-DF2": -0.1, "RPBE": 0.03}, "agreement": "The slab's 3 methods with dispersion agree on the sign, and span 0.02 eV, or 18% of r²SCAN+rVV10's value."}, "held_by": "no bond or hydrogen bond, going by distances", "shortest_distances_Å": {"its H to the face's Pt": 3.01}, "states": {"the surface alone": {"bonded_neighbours_Å": {"Pt86": "9 Pt at 2.72 to 2.79", "Pt90": "9 Pt at 2.74 to 2.82"}, "bader_charges_e": {"Pt86": -0.07, "Pt90": -0.08}, "work_function_eV": 3.37, "d_band_centres_from_the_fermi_level_eV": {"Pt86": -2.52, "Pt90": -2.49}, "dipole_e_Å": 2.27}, "the free molecule": {"bonded_neighbours_Å": {"H153": "H154 0.74"}, "bader_charges_e": {"H153": 0.0}, "homo_lumo_gap_eV": {"r²SCAN+rVV10": 10.91}}, "the bound molecule": {"bonded_neighbours_Å": {"Pt86": "9 Pt at 2.73 to 2.80", "Pt90": "9 Pt at 2.74 to 2.82", "H153": "H154 0.75"}, "bader_charges_e": {"Pt86": -0.07, "Pt90": -0.08, "H153": 0.03, "sum over the atoms from the gas": -0.02}, "work_function_eV": 3.38, "dipole_e_Å": 2.26}}, "vibrations": {"method": "r²SCAN+rVV10, harmonic, with imaginary wavenumbers written as negative", "moving_atoms": "H2", "zero_point_energy_less_the_reactants_eV": 0.05, "wavenumbers_per_cm": [4286, 314, 301, 153, 96, 83]}, "positions_Å": "Pt86 -1.40 8.79 12.78; Pt90 -2.78 6.42 12.80; H153 -1.53 7.85 15.64; H154 -1.44 7.87 16.38"}, "reactions": [{"sort": "the group's replacement by the co-reactant", "equation": "C₆H₁₇N₂Si* + H₂ → SiMe₂(NMe₂)₂ + H*", "reacting_bonds": {"where_the_path's_search_began": "at a Pt atom bonded to one C and nine Pt, for the first molecule that was tried", "bonds_to_form": ["H154–C102"], "bonds_to_break": ["H153–H154"], "pairs_that_the_search_drew_together": ["H153–Pt87"], "bonds_free_to_break_or_stay": ["C102–Pt87", "N110–Pt88", "N119–Pt92"]}, "outcome": "Two saddles were found on the path.", "values": [{"quantity": "barrier, from the bound molecule to the highest saddle", "eV": {"r²SCAN+rVV10": 0.19, "optB88-vdW": 0.49, "rev-vdW-DF2": 0.35, "RPBE": 0.51}, "agreement": "The slab's 3 methods with dispersion span 0.30 eV, or 158% of r²SCAN+rVV10's value."}, {"quantity": "energy of the highest saddle, from the reactants apart", "eV": {"r²SCAN+rVV10": 0.08, "optB88-vdW": 0.37, "rev-vdW-DF2": 0.26, "RPBE": 0.54}, "agreement": "The slab's 3 methods with dispersion agree on the sign, and span 0.29 eV, about a value near zero. RPBE, without dispersion, has the same sign as r²SCAN+rVV10."}, {"quantity": "largest rise to a saddle on the path itself, between the two states that give it in r²SCAN+rVV10", "definition": "The energy of saddle 2 less that of intermediate 1. It's the path's largest rise from a minimum to a later saddle.", "eV": {"r²SCAN+rVV10": 0.87, "optB88-vdW": 0.84, "rev-vdW-DF2": 0.82, "RPBE": 0.81}, "agreement": "The slab's 3 methods with dispersion span 0.05 eV, or 6% of r²SCAN+rVV10's value."}, {"quantity": "reaction energy with all the products on the surface, from the reactants apart", "eV": {"r²SCAN+rVV10": -0.63, "optB88-vdW": -0.55, "rev-vdW-DF2": -0.52, "RPBE": -0.48}, "agreement": "The slab's 3 methods with dispersion agree on the sign, and span 0.11 eV, or 17% of r²SCAN+rVV10's value. RPBE, without dispersion, has the same sign as r²SCAN+rVV10."}, {"quantity": "reaction energy with the by-product in the gas, from the reactants apart", "eV": {"r²SCAN+rVV10": 0.92, "optB88-vdW": 0.69, "rev-vdW-DF2": 0.58, "RPBE": -2.07}, "agreement": "The slab's 3 methods with dispersion agree on the sign, and span 0.34 eV, or 37% of r²SCAN+rVV10's value. RPBE, without dispersion, has the opposite sign to r²SCAN+rVV10."}, {"quantity": "desorption energy of the by-product, which includes the surface's relaxation afterwards, with no barrier searched for", "eV": {"r²SCAN+rVV10": 1.54, "optB88-vdW": 1.24, "rev-vdW-DF2": 1.09, "RPBE": -1.59}, "agreement": "The slab's 3 methods with dispersion agree on the sign, and span 0.45 eV, or 29% of r²SCAN+rVV10's value. RPBE, without dispersion, has the opposite sign to r²SCAN+rVV10."}], "notes": ["Where two minima follow each other on the path, the saddle between them wasn't located. They can differ in conformation or in bonding."], "states": [{"state": "the path's start", "is": "a minimum", "energy_eV": -0.11, "lengths_Å": {"H154–C102": 3.85, "H153–H154": 0.75, "H153–Pt87": 4.54, "C102–Pt87": 2.06, "N110–Pt88": 2.22, "N119–Pt92": 2.22}, "bonded_neighbours_Å": {"Pt87": "C102 2.06, 9 Pt at 2.77 to 2.90", "Pt88": "N110 2.22, 9 Pt at 2.77 to 2.90", "Pt92": "N119 2.22, 9 Pt at 2.77 to 2.87", "C102": "H104 1.09, H103 1.09, Si101 1.83, Pt87 2.06", "N110": "C109 1.48, C111 1.48, Si101 1.81, Pt88 2.22", "N119": "C120 1.48, C118 1.49, Si101 1.80, Pt92 2.22", "H153": "H154 0.75", "H154": "H153 0.75"}, "bader_charges_e": {"Pt87": 0.07, "Pt88": 0.09, "Pt92": 0.09, "C102": -0.9, "N110": -1.36, "N119": -1.35, "H153": 0.03, "H154": -0.05, "sum over the atoms from the gas": -0.02}, "work_function_eV": 3.38, "dipole_e_Å": 2.26}, {"state": "saddle 1", "is": "a saddle", "energy_eV": 0.06, "lengths_Å": {"H154–C102": 3.08, "H153–H154": 0.77, "H153–Pt87": 3.74, "C102–Pt87": 2.06, "N110–Pt88": 2.23, "N119–Pt92": 2.22}, "angles_deg": {"H153–H154–C102": 91, "Pt87–C102–H154": 89}, "imaginary_wavenumber_per_cm": 372, "bonded_neighbours_Å": {"Pt87": "C102 2.06, 9 Pt at 2.79 to 2.90", "Pt88": "N110 2.23, 9 Pt at 2.77 to 2.89", "Pt92": "N119 2.22, 9 Pt at 2.77 to 2.87", "C102": "H104 1.09, H103 1.09, Si101 1.83, Pt87 2.06", "N110": "C109 1.48, C111 1.48, Si101 1.81, Pt88 2.23", "N119": "C120 1.48, C118 1.49, Si101 1.80, Pt92 2.22", "H153": "H154 0.77", "H154": "H153 0.77"}, "bader_charges_e": {"Pt87": 0.07, "Pt88": 0.09, "Pt92": 0.09, "C102": -0.9, "N110": -1.36, "N119": -1.36, "H153": -0.01, "H154": 0.01}, "work_function_eV": 3.32, "dipole_e_Å": 2.31}, {"state": "intermediate 1", "is": "a minimum", "energy_eV": -0.79, "lengths_Å": {"H154–C102": 4.01, "H153–H154": 2.08, "H153–Pt87": 3.26, "C102–Pt87": 2.06, "N110–Pt88": 2.24, "N119–Pt92": 2.22}, "bonded_neighbours_Å": {"Pt87": "C102 2.06, 9 Pt at 2.78 to 2.91", "Pt88": "N110 2.24, 9 Pt at 2.76 to 2.89", "Pt92": "N119 2.22, 9 Pt at 2.76 to 2.87", "C102": "H104 1.09, H103 1.09, Si101 1.83, Pt87 2.06", "N110": "C111 1.48, C109 1.48, Si101 1.81, Pt88 2.24", "N119": "C120 1.48, C118 1.49, Si101 1.80, Pt92 2.22", "H153": "Pt86 1.55", "H154": "Pt100 1.69, Pt86 1.79"}, "bader_charges_e": {"Pt87": 0.08, "Pt88": 0.09, "Pt92": 0.09, "C102": -0.9, "N110": -1.36, "N119": -1.36, "H153": -0.01, "H154": -0.01}, "work_function_eV": 3.35, "dipole_e_Å": 2.28, "other_bonds_since_the_reactants": "Pt86–H153, Pt86–H154 and Pt100–H154 formed"}, {"state": "intermediate 2", "is": "a minimum", "energy_eV": -0.7, "lengths_Å": {"H154–C102": 2.39, "H153–H154": 2.21, "H153–Pt87": 3.57, "C102–Pt87": 2.07, "N110–Pt88": 2.24, "N119–Pt92": 2.23}, "other_bonds_since_the_reactants": "Pt82–H154, Pt86–H153, Pt86–H154 and Pt87–H154 formed"}, {"state": "saddle 2", "is": "a saddle", "energy_eV": 0.08, "lengths_Å": {"H154–C102": 1.4, "H153–H154": 2.52, "H153–Pt87": 3.48, "C102–Pt87": 2.24, "N110–Pt88": 2.24, "N119–Pt92": 2.22}, "angles_deg": {"H153–H154–C102": 102, "Pt87–C102–H154": 47}, "imaginary_wavenumber_per_cm": 800, "bonded_neighbours_Å": {"Pt87": "H154 1.65, C102 2.24, 9 Pt at 2.74 to 2.92", "Pt88": "N110 2.24, 9 Pt at 2.74 to 2.89", "Pt92": "N119 2.22, 9 Pt at 2.75 to 2.88", "C102": "H103 1.09, H104 1.10, H154 1.40, Si101 1.85, Pt87 2.24", "N110": "C109 1.48, C111 1.48, Si101 1.80, Pt88 2.24", "N119": "C120 1.49, C118 1.49, Si101 1.80, Pt92 2.22", "H153": "Pt86 1.55", "H154": "C102 1.40, Pt87 1.65"}, "bader_charges_e": {"Pt87": 0.02, "Pt88": 0.08, "Pt92": 0.07, "C102": -0.89, "N110": -1.37, "N119": -1.37, "H153": -0.03, "H154": 0.12}, "work_function_eV": 3.27, "dipole_e_Å": 2.36, "other_bonds_since_the_reactants": "Pt86–H153 formed"}, {"state": "the path's end", "is": "a minimum", "energy_eV": -0.63, "lengths_Å": {"H154–C102": 1.1, "H153–H154": 2.85, "H153–Pt87": 3.29, "C102–Pt87": 3.32, "N110–Pt88": 2.31, "N119–Pt92": 2.27}, "bonded_neighbours_Å": {"Pt87": "9 Pt at 2.73 to 2.83", "Pt88": "N110 2.31, 9 Pt at 2.77 to 2.90", "Pt92": "N119 2.27, 9 Pt at 2.79 to 2.90", "C102": "H103 1.09, H104 1.09, H154 1.10, Si101 1.85", "N110": "C109 1.48, C111 1.48, Si101 1.80, Pt88 2.31", "N119": "C120 1.49, C118 1.49, Si101 1.80, Pt92 2.27", "H153": "Pt86 1.55", "H154": "C102 1.10"}, "bader_charges_e": {"Pt87": -0.09, "Pt88": 0.07, "Pt92": 0.08, "C102": -0.81, "N110": -1.37, "N119": -1.36, "H153": -0.02, "H154": 0.07}, "work_function_eV": 3.32, "dipole_e_Å": 2.31, "other_bonds_since_the_reactants": "Pt86–H153 formed"}, {"state": "the surface after the step", "is": "a minimum", "lengths_Å": {"H153–Pt87": 3.27}, "bonded_neighbours_Å": {"Pt87": "9 Pt at 2.75 to 2.80", "Pt88": "9 Pt at 2.75 to 2.80", "Pt92": "9 Pt at 2.76 to 2.80", "H153": "Pt86 1.54"}, "bader_charges_e": {"Pt87": -0.07, "Pt88": -0.07, "Pt92": -0.07, "H153": 0.01}, "work_function_eV": 4.21, "dipole_e_Å": 1.48, "other_bonds_since_the_reactants": "Pt86–H153 formed"}, {"state": "the leaving gas", "is": "a molecule of SiC₆H₁₈N₂", "lengths_Å": {"H154–C102": 1.09}, "bonded_neighbours_Å": {"C102": "H103 1.09, H154 1.09, H104 1.09, Si101 1.87", "N110": "C111 1.45, C109 1.45, Si101 1.72", "N119": "C120 1.45, C118 1.45, Si101 1.72", "H154": "C102 1.09"}, "bader_charges_e": {"C102": -0.73, "N110": -1.53, "N119": -1.53, "H154": 0.0}, "homo_lumo_gap_eV": {"r²SCAN+rVV10": 4.7}}], "vibrations_at_its_top": {"method": "r²SCAN+rVV10, harmonic, with imaginary wavenumbers written as negative", "moving_atoms": "C6H19N2PtSi", "zero_point_energy_less_the_reactants_eV": 0.06, "wavenumbers_per_cm": [3135, 3111, 3106, 3102, 3088, 3075, 3055, 3048, 3044, 3035, 3030, 3026, 3024, 2971, 2962, 2959, 2951, 2240, 1811, 1494, 1473, 1471, 1467, 1461, 1459, 1457, 1444, 1438, 1437, 1431, 1428, 1408, 1404, 1385, 1272, 1238, 1233, 1172, 1168, 1129, 1115, 1107, 1101, 1084, 1067, 1016, 1006, 918, 904, 802, 785, 735, 698, 695, 650, 614, 552, 474, 461, 441, 411, 404, 383, 343, 328, 310, 298, 288, 274, 266, 260, 254, 248, 235, 210, 194, 173, 168, 125, 120, 105, 101, 92, 85, 83, 68, -805]}, "positions_Å": {"saddle 2": "Pt86 -1.41 8.76 12.90; Pt87 0.08 11.26 12.96; Pt88 1.48 13.69 12.93; Pt92 2.90 11.18 12.95; Si101 1.54 12.02 15.68; C102 -0.05 11.21 15.20; H103 -0.06 10.19 15.58; H104 -0.83 11.76 15.73; C105 1.58 12.04 17.56; H106 2.45 12.54 17.99; H107 1.56 11.02 17.95; H108 0.69 12.54 17.95; C109 0.42 14.44 15.69; N110 1.61 13.74 15.16; C111 2.78 14.50 15.66; H112 0.42 15.47 15.30; H113 -0.48 13.96 15.31; H114 0.42 14.47 16.79; H115 2.85 14.44 16.75; H116 2.66 15.55 15.36; H117 3.70 14.15 15.19; C118 2.76 9.63 15.62; N119 2.96 11.04 15.16; C120 4.27 11.47 15.72; H121 1.84 9.22 15.21; H122 2.76 9.59 16.72; H123 3.59 9.03 15.24; H124 4.23 11.47 16.81; H125 4.54 12.45 15.33; H126 5.03 10.76 15.38; H153 -1.51 8.54 14.43; H154 -1.00 11.00 14.19", "the surface after the step": "Pt86 -1.39 8.81 12.92; Pt87 0.02 11.21 12.78; Pt88 1.41 13.61 12.78; Pt92 2.79 11.21 12.79; H153 -1.39 8.79 14.46"}}], "rates": {"about": "Rates are by transition-state theory, from each named method's energies on r²SCAN+rVV10's structures, with a value for each temperature. The spread is the range of the methods' logarithms. rev-vdW-DF2 and optB88-vdW are close kin, so their agreement shows little. Gases are ideal, with their translation, rigid rotation, symmetry number and spin. Calculated vibrations are r²SCAN+rVV10's harmonic ones, of the whole molecule and of the surface's light atoms that it engages. A small imaginary one counts as real, and any under 50 cm⁻¹ is raised to that. Every site is taken to cover 0.2 nm², to match the calculated one, to ignore its neighbours and to trap each molecule that strikes it while it's empty. Desorption follows from that by detailed balance. “At once” marks a constant over kT/h, about 10¹³ s⁻¹, where this theory fails and no spread is given. A reaction's rate is how fast an unreacted site is converted for good, if that were its only reaction. A layer's group that leaves as a molecule counts as lost only once it's in the gas. The rate includes the wait for a molecule, so it can't exceed the collisions, and methods that all reach that limit may still differ on the barrier. Tunnelling, other conformers and a weakly bound molecule's free gliding are left out, so the spread isn't the whole error. These are single steps on an ideal face, and not rates of growth.", "celsius": [150, 250, 350, 450], "gas_pressure_Pa": 10, "log10_collisions_with_a_site_per_second": [5.3, 5.2, 5.2, 5.1], "the_whole_molecule": {"vibrations": "calculated", "entropy_of_adsorption_J_per_mol_K_at_250_C_and_1_bar": -71, "desorption": {"log10_prefactor_per_second_at_250_C": 12.7, "arrhenius_activation_energy_eV_at_250_C": {"r²SCAN+rVV10": 0.02, "rev-vdW-DF2": 0.01, "optB88-vdW": 0.04}, "log10_rate_constant_per_second": {"r²SCAN+rVV10": [12.4, 12.5, 12.5, 12.5], "rev-vdW-DF2": [12.6, 12.6, 12.6, 12.6], "optB88-vdW": [12.3, 12.4, 12.4, 12.4], "spread": [0.3, 0.2, 0.2, 0.2]}}, "log10_share_of_sites_taken_if_it_did_not_react": {"r²SCAN+rVV10": [-7.2, -7.3, -7.4, -7.4], "rev-vdW-DF2": [-7.3, -7.4, -7.5, -7.5], "optB88-vdW": [-7.0, -7.2, -7.2, -7.3], "spread": [0.3, 0.2, 0.3, 0.2]}}, "reactions": [{"equation": "C₆H₁₇N₂Si* + H₂ → SiMe₂(NMe₂)₂ + H*", "vibrations": "calculated", "over_its_transition_state_from_the_bound_molecule": {"log10_prefactor_per_second_at_250_C": 10.9, "arrhenius_activation_energy_eV_at_250_C": {"r²SCAN+rVV10": 0.15, "rev-vdW-DF2": 0.32, "optB88-vdW": 0.45}, "log10_rate_constant_per_second": {"r²SCAN+rVV10": [9.1, 9.4, 9.7, 9.8], "rev-vdW-DF2": [7.1, 7.9, 8.3, 8.7], "optB88-vdW": [5.5, 6.6, 7.2, 7.7], "spread": [3.6, 2.8, 2.5, 2.1]}}, "log10_reverse_rate_constant_per_second": {"r²SCAN+rVV10": [5.4, 6.8, 7.7, 8.4], "rev-vdW-DF2": [4.6, 6.2, 7.2, 8.0], "optB88-vdW": [3.0, 4.8, 6.1, 7.0], "spread": [2.4, 2.0, 1.6, 1.4]}, "desorption_of_its_by_product": {"log10_prefactor_per_second_at_250_C": 21.2, "arrhenius_activation_energy_eV_at_250_C": {"r²SCAN+rVV10": 1.46, "rev-vdW-DF2": 1.01, "optB88-vdW": 1.15}, "log10_rate_constant_per_second": {"r²SCAN+rVV10": [3.8, 7.1, 9.4, 11.0], "rev-vdW-DF2": [9.2, 11.5, 13.0, "at once"], "optB88-vdW": [7.4, 10.1, 11.8, 13.1], "spread": [5.4, 4.4, 3.6, null]}}, "log10_chance_that_a_colliding_molecule_reacts_before_it_leaves": {"r²SCAN+rVV10": [-5.0, -3.2, -2.9, -2.7], "rev-vdW-DF2": [-5.4, -4.8, -4.3, -3.9], "optB88-vdW": [-6.8, -5.8, -5.2, -4.7], "spread": [1.8, 2.6, 2.3, 2.0]}, "log10_rate_per_site_per_second": {"r²SCAN+rVV10": [0.2, 2.0, 2.3, 2.4], "rev-vdW-DF2": [-0.2, 0.5, 0.9, 1.2], "optB88-vdW": [-1.5, -0.6, 0.0, 0.5], "spread": [1.7, 2.6, 2.3, 1.9]}}]}, "notes_on_the_results": {"doubts": ["The layer is crowded, in that its weakest molecule gains 0.8 eV less than a lone one in r²SCAN+rVV10. Any one molecule's loss can relieve that, so a fast loss may only thin the layer."]}, "run_times": ["r²SCAN+rVV10 relaxation, with the learned potential PET-MAD choosing the steps, 7 runs (127 to 154 atoms): 411 to 1,296 s each on 16 vCPUs (AMD EPYC, Intel Xeon).", "r²SCAN+rVV10 single point, with a search for lower electronic states, 16 runs (127 to 154 atoms): 2,028 to 9,633 s each on 16 vCPUs (AMD EPYC, Intel Xeon).", "r²SCAN+rVV10 relaxation of a molecule in the DFT code, with the learned potential PET-MAD choosing the steps, 3 runs (2 to 27 atoms): 11 to 149 s each on 8 vCPUs (AMD EPYC, Intel Xeon).", "r²SCAN+rVV10 single point of a molecule in the DFT code, with a search for lower electronic states, 3 runs (2 to 27 atoms): 14 to 112 s each on 8 vCPUs (AMD EPYC, Intel Xeon).", "search for the step's paths with the learned potential PET-MAD and D3(BJ) (154 atoms): 4,212 s on 32 vCPUs (Intel Xeon).", "r²SCAN+rVV10 search for saddles and their ends in the DFT code, with the learned potential PET-MAD choosing the steps, 5 runs (154 atoms): 7,971 to 24,124 s each on 16 vCPUs (Intel Xeon).", "anneals by molecular dynamics, and relaxations with a learned potential, and not DFT, 2 runs (127 atoms): 19 to 38 s each on one shared H100.", "rev-vdW-DF2 single point of a molecule in the DFT code, with a search for lower electronic states, 3 runs (2 to 27 atoms): 11 to 172 s each on 8 vCPUs (AMD EPYC, Intel Xeon).", "optB88-vdW single point of a molecule in the DFT code, with a search for lower electronic states, 3 runs (2 to 27 atoms): 9 to 175 s each on 8 vCPUs (AMD EPYC, Intel Xeon).", "RPBE single point of a molecule in the DFT code, with a search for lower electronic states, 3 runs (2 to 27 atoms): 6 to 55 s each on 8 vCPUs (AMD EPYC, Intel Xeon).", "rev-vdW-DF2 single point, with a search for lower electronic states (152 atoms): 5,030 s on 16 vCPUs (Intel Xeon).", "optB88-vdW single point, with a search for lower electronic states (152 atoms): 4,448 s on 16 vCPUs (Intel Xeon).", "RPBE single point, with a search for lower electronic states (152 atoms): 3,027 s on 16 vCPUs (Intel Xeon).", "rev-vdW-DF2 single points on 4 structures in the DFT code, with a search for lower electronic states (154 atoms): 3,956 s on 16 vCPUs (AMD EPYC).", "optB88-vdW single points on 4 structures in the DFT code, with a search for lower electronic states (154 atoms): 3,952 s on 16 vCPUs (AMD EPYC).", "RPBE single points on 4 structures in the DFT code, with a search for lower electronic states (154 atoms): 4,541 s on 16 vCPUs (Intel Xeon).", "rev-vdW-DF2 single points on 6 structures in the DFT code, with a search for lower electronic states (154 atoms): 5,316 s on 16 vCPUs (AMD EPYC).", "optB88-vdW single points on 6 structures in the DFT code, with a search for lower electronic states (154 atoms): 8,939 s on 16 vCPUs (Intel Xeon).", "RPBE single points on 6 structures in the DFT code, with a search for lower electronic states (154 atoms): 19,492 s on 16 vCPUs (Intel Xeon).", "r²SCAN+rVV10 force constants by finite differences in the DFT code, 11 runs (127 to 154 atoms): 1,089 to 19,234 s each on 16 vCPUs (AMD EPYC, Intel Xeon).", "r²SCAN+rVV10 force constants by finite differences in the DFT code, 2 runs (2 to 27 atoms): 23 to 1,530 s each on 8 vCPUs (AMD EPYC)."]}